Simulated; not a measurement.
{"formula": "Ga4GeSb2Se", "space_group": "I-42m", "property": "Bader charges", "method": {"name": "r²SCAN+rVV10, with Bader's analysis of the density", "program": "our DFT code", "known_error": "In our tests on over 100 crystals, our DFT code's and VASP's mean charges of an element differed by 0.01 e in the median, and by about 0.3 e at most, in perchlorates, where our DFT code's match a calculation with all the electrons."}, "notes": ["A Bader charge is not an oxidation state: in a salt it's usually smaller, and in an alloy it also counts how the atoms share the space.", "Our own script averages the atoms' charges, and gives any maximum of the density on a bond between two like atoms of a non-metal or metalloid to those atoms.", "The values leave out spin–orbit coupling.", "The remaining notes are on the crystal's structure and ground state.", "The ground state's two gaps alone don't show whether spin–orbit coupling has inverted the bands.", "With spin–orbit coupling a gap in r²SCAN+rVV10 is usually too narrow, unless the bands are inverted, so it needn't be nearer the real one than the gap without."], "caution": "The crystal's structure or ground state is in some doubt; see the notes after the results.", "values": {"mean_charges_e": {"Ga": 0.49, "Ge": -0.35, "Sb": -0.4, "Se": -0.8}, "mean_basin_volumes_Å3": {"Ga": 19.5, "Ge": 26.7, "Sb": 35.4, "Se": 32.0}}, "structure": {"cell": {"a": 5.921, "c": 11.854}, "sites": [["Ga", "8i", 0.2395, 0.2395, 0.1182], ["Ge", "2a", 0, 0, 0], ["Sb", "4d", 0, 0.5, 0.25], ["Se", "2b", 0, 0, 0.5]], "relaxed_in": "r²SCAN+rVV10", "starting_structure": "a calculated one from the Alexandria database"}, "ground_state": {"method": "r²SCAN+rVV10", "program": "our DFT code", "energy_above_hull_meV_per_atom": 27, "magnetic_order": "none"}, "notes_on_the_results": {"notes": ["The remaining notes are on the crystal's structure and ground state.", "In r²SCAN+rVV10, a gap as narrow as this crystal's is often half the real one, or less."]}, "run_times": {"this_property": ["Our DFT code, r²SCAN+rVV10 single point with Bader charges (8 atoms, 200 k-points): 18 s on 4 vCPUs (AMD EPYC)."]}}